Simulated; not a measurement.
{"formula": "La2MgO4", "space_group": "I4/mmm", "property": "orbital make-up of the electronic states", "method": {"name": "r²SCAN, with Löwdin's projections of the states", "program": "our DFT code", "known_error": "In our tests on 61 crystals, our DFT code and VASP agreed within 0.05 eV on a centre and 1 point on a share nine times in ten, but another choice of orbitals often changes a share by 10 to 60% of itself, and typically moves a centre by 0.1 eV, or by 0.3 for an early metal's d and 0.7 for a metal's p."}, "notes": ["Our DFT code projects the states on free atoms' orbitals, made orthogonal by Löwdin's method, and our own script averages over energy, so counts and shares are approximate.", "A shell's centre is the mean energy of the middle 80% of its filled states, over all its element's atoms, and its marks are the means around their 10% and 90% points. Its count includes its share of the bonds, so a formally empty shell has one too.", "What a shell has below the lowest energy that is counted, as in the 2s bands of N, O and F, is left out, so its count can be short.", "Energies are from the valence-band top, and states are counted down to −12 eV. A shell may have gaps between its marks, so its centre is a mean and needn't be a level. Weight in a distant band can pull a mark far out, and the centre too.", "The shares of the highest filled and the lowest empty state are means over any states that are degenerate with them. Those within 0.3 eV can differ, since a flatter band nearby can outweigh that state.", "The rest of the states lies in shells that aren't named, such as most elements' outer s, or in no orbital, as between the atoms. Most metals' empty p shells aren't projected on, so their neighbours' counts and shares take in part of that weight.", "The d shell of La is wide enough to take in part of the neighbours' states, so its weight in the filled states can be too high.", "The f shell of La is empty in the free atom, so its count is mixed in from other states, and its weight in the filled states depends much on the projection.", "r²SCAN puts the empty f levels of La too low, so their share of the lowest empty states can be too high.", "The remaining notes are on the crystal's structure and ground state.", "The gap in r²SCAN is typically 20 to 30% too narrow, by our tests."], "caution": "The crystal's structure or ground state is in some doubt; see the notes after the results.", "structure": {"cell": {"a": 3.892, "c": 12.539}, "sites": [["La", "4e", 0, 0, 0.363], ["Mg", "2a", 0, 0, 0], ["O", "4c", 0, 0.5, 0], ["O", "4e", 0, 0, 0.1773]], "relaxed_in": "r²SCAN", "starting_structure": "a calculated one from the Alexandria database"}, "values": {"filled_shells": {"La 5d": {"electrons_per_atom": 1.2, "centre_eV": -2.12, "lower_mark_eV": -3.3, "upper_mark_eV": -1.1}, "La 4f": {"electrons_per_atom": 0.2, "centre_eV": -1.34, "lower_mark_eV": -2.8, "upper_mark_eV": -0.5}, "O 2p": {"electrons_per_atom": 5.0, "centre_eV": -1.59, "lower_mark_eV": -3.1, "upper_mark_eV": -0.4}}, "shares_within_0.3_eV_of_the_valence_band_top_percent": {"O 2p": 93, "La 5d": 2, "La 4f": 1, "the rest": 4}, "shares_within_0.3_eV_of_the_conduction_band_bottom_percent": {"La 5d": 78, "La 4f": 16, "O 2p": 1, "the rest": 5}, "shares_of_the_highest_filled_state_percent": {"O 2p": 90, "La 5d": 4, "the rest": 5}, "shares_of_the_lowest_empty_state_percent": {"La 5d": 83, "La 4f": 12, "the rest": 5}}, "ground_state": {"method": "r²SCAN", "program": "our DFT code", "energy_above_hull_meV_per_atom": 42, "magnetic_order": "none"}, "notes_on_the_results": {"notes": ["The remaining notes are on the crystal's structure and ground state.", "Another structure of this formula, one from the Materials Project in space group Cmce, lies 7 meV per atom below the crystal."]}, "run_times": {"this_property": ["Our DFT code, r²SCAN single point with density of states (7 atoms, 7×7×7 k-mesh, 15×15×15 k-mesh for the density of states): 8 s on 16 vCPUs (Intel Xeon)."]}}